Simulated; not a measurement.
{"formula": "Pd2GaAl8", "space_group": "C2/m", "property": "orbital make-up of the electronic states", "method": {"name": "r²SCAN, with Löwdin's projections of the states", "program": "our DFT code", "known_error": "In our tests on 61 crystals, our DFT code and VASP agreed within 0.05 eV on a centre and 1 point on a share nine times in ten, but another choice of orbitals often changes a share by 10 to 60% of itself, and typically moves a centre by 0.1 eV, or by 0.3 for an early metal's d and 0.7 for a metal's p."}, "notes": ["Our DFT code projects the states on free atoms' orbitals, made orthogonal by Löwdin's method, and our own script averages over energy, so counts and shares are approximate.", "A shell's centre is the mean energy of the middle 80% of its filled states, over all its element's atoms, and its marks are the means around their 10% and 90% points. Its count includes its share of the bonds, so a formally empty shell has one too.", "Energies are from the Fermi level, and states are counted down to −12 eV, or −17 for Ga 4s, Ga 4p and Al 3p. A shell may have gaps between its marks, so its centre is a mean and needn't be a level. Weight in a distant band can pull a mark far out, and the centre too.", "Densities of states are of both spins, and are converged to about 5%, except beside narrow peaks and in dips. Those at the Fermi level are averaged over about 0.1 eV, so beside a steep edge they take in its tail.", "The rest of the states lies in shells that aren't named, such as most elements' outer s, or in no orbital, as between the atoms. Most metals' empty p shells aren't projected on, so their neighbours' counts and shares take in part of that weight."], "values": {"filled_shells": {"Pd 4d": {"electrons_per_atom": 9.3, "centre_eV": -4.79, "lower_mark_eV": -6.1, "upper_mark_eV": -3.2}, "Ga 4s": {"electrons_per_atom": 1.1, "centre_eV": -6.46, "lower_mark_eV": -10.7, "upper_mark_eV": -1.7}, "Ga 4p": {"electrons_per_atom": 2.2, "centre_eV": -4.4, "lower_mark_eV": -8.9, "upper_mark_eV": -1.0}, "Al 3p": {"electrons_per_atom": 2.1, "centre_eV": -4.42, "lower_mark_eV": -8.8, "upper_mark_eV": -1.0}}, "states_at_the_fermi_level_per_eV_per_atom": 0.22, "mean_states_per_eV_per_atom_in_ranges_from_the_fermi_level": {"−1.5 to 0 eV": 0.26, "−0.3 to 0 eV": 0.23, "0 to 0.3 eV": 0.22, "0 to 1.5 eV": 0.33}, "shares_at_the_fermi_level_percent": {"Al 3p": 55, "Ga 4p": 9, "Pd 4d": 9, "Ga 4s": 4, "the rest": 23}, "states_at_the_fermi_level_per_eV_per_atom_of_its_element": {"Pd 4d": 0.1, "Ga 4s": 0.099, "Ga 4p": 0.21, "Al 3p": 0.17}}, "structure": {"cell": {"a": 6.972, "b": 14.459, "c": 4.746, "beta": 132.64}, "sites": [["Pd", "4g", 0, 0.3442, 0], ["Ga", "2a", 0, 0, 0], ["Al", "4h", 0, 0.1023, 0.5], ["Al", "4i", 0.4418, 0, 0.6904], ["Al", "8j", 0.25, 0.3149, 0.7526]], "relaxed_in": "r²SCAN", "starting_structure": "a calculated one from the Alexandria database"}, "ground_state": {"method": "r²SCAN", "program": "our DFT code", "energy_above_hull_meV_per_atom": 77, "magnetic_order": "none"}, "notes_on_the_results": {"notes": ["Within 1.5 eV of the Fermi level the density of states, per eV and atom and averaged over about 0.1 eV, is highest (0.45) at the upper end of that range. Within 1.5 eV of the Fermi level it is lowest (0.21) at +0.05 eV."]}, "run_times": {"this_property": ["Our DFT code, r²SCAN single point with density of states (11 atoms, 8×8×8 k-mesh, 15×15×15 k-mesh for the density of states): 46 s on 16 vCPUs (AMD EPYC)."]}}